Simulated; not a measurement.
{"series": "The ions of YEt₃₋ₙ(NH2)ₙ, in the gas", "what_changes": "the number of Et ligands that NH2 replaces, n", "about": "These values are gathered from the members' own records, and the series may have further members that aren't given here. A pair of members is compared in the methods that have both. The methods disagree on it if two put it in opposite orders, each by more than any stated margin, and it's otherwise too close to tell if one is within that margin. Signs are counted likewise. A percentage is null where the mean size is within the margin. Agreement between methods doesn't show that they're right.", "quantities": [{"quantity": "the vertical ionisation energy, in eV", "methods_and_checks": ["Single points in PySCF, in a triple-zeta basis with diffuse functions (quadruple zeta for CCSD(T)), on ωB97X-D3(BJ) structures, with a shared spin–orbit shift and, unless the value is vertical, zero-point energy. A member may never have been made. The check that follows covers only the members that are marked as within it. On 24 measured vertical ionisation energies of transition metals' compounds (d⁰ and d¹⁰ halides and oxides, metallocenes and two carbonyls), ωB97M-V is off by a mean of 0.22 eV (2.3%), which passes the limit of 5% that was set beforehand, as do its trends."], "members": [{"member": "YEt2(NH2)", "note": "YEt2(NH2) has 2 further Y–C contacts at a bonding distance (2.71 Å) and 2 further Y–H contacts at a bonding distance (2.39 Å).", "ωB97M-V": 7.85, "PBE0-D3(BJ)": 7.48, "r²SCAN-D4": 7.29, "B2GP-PLYP-D3(BJ)": 7.64, "CCSD(T)": 7.82}, {"member": "Y(NH2)3", "ωB97M-V": 8.73, "PBE0-D3(BJ)": 8.08, "r²SCAN-D4": 7.74, "B2GP-PLYP-D3(BJ)": 8.48, "CCSD(T)": 8.75}], "agreement": {"margin": 0.05, "all methods": {"on_each_member's_sign": {"agree": 2, "disagree": 0}, "on_each_pair's_order": {"agree": 1, "disagree": 0}}, "PBE0-D3(BJ) against ωB97M-V": {"on_each_member's_sign": {"agree": 2, "disagree": 0}, "on_each_pair's_order": {"agree": 1, "disagree": 0}, "mean_difference": -0.51, "mean_absolute_difference_as_percent_of_the_mean_size": 6.2, "mean_absolute_difference_in_changes_between_members_as_percent_of_their_mean_size": 31.8}, "r²SCAN-D4 against ωB97M-V": {"on_each_member's_sign": {"agree": 2, "disagree": 0}, "on_each_pair's_order": {"agree": 1, "disagree": 0}, "mean_difference": -0.775, "mean_absolute_difference_as_percent_of_the_mean_size": 9.3, "mean_absolute_difference_in_changes_between_members_as_percent_of_their_mean_size": 48.9}, "B2GP-PLYP-D3(BJ) against ωB97M-V": {"on_each_member's_sign": {"agree": 2, "disagree": 0}, "on_each_pair's_order": {"agree": 1, "disagree": 0}, "mean_difference": -0.23, "mean_absolute_difference_as_percent_of_the_mean_size": 2.8, "mean_absolute_difference_in_changes_between_members_as_percent_of_their_mean_size": 4.5}, "CCSD(T) against ωB97M-V": {"on_each_member's_sign": {"agree": 2, "disagree": 0}, "on_each_pair's_order": {"agree": 1, "disagree": 0}, "mean_difference": -0.005, "mean_absolute_difference_as_percent_of_the_mean_size": 0.3, "mean_absolute_difference_in_changes_between_members_as_percent_of_their_mean_size": 5.7}}}, {"quantity": "the adiabatic ionisation energy, in eV", "methods_and_checks": ["Single points in PySCF, in a triple-zeta basis with diffuse functions (quadruple zeta for CCSD(T)), on ωB97X-D3(BJ) structures, with a shared spin–orbit shift and, unless the value is vertical, zero-point energy. A member may never have been made. Each ion has the lowest form that any start reached. Other isomers weren't searched for, and may lie lower. The check that follows covers only the members that are marked as within it. On 23 measured adiabatic ionisation energies of transition metals' compounds (small oxides, carbonyls, Cp compounds and three monofluorides), ωB97M-V is off by a mean of 0.22 eV (2.9%), which passes the limit of 5% that was set beforehand, as do its trends."], "members": [{"member": "YEt2(NH2)", "note": "YEt2(NH2) has 2 further Y–C contacts at a bonding distance (2.71 Å) and 2 further Y–H contacts at a bonding distance (2.39 Å).", "ωB97M-V": 7.03, "PBE0-D3(BJ)": 6.86, "r²SCAN-D4": 6.74, "B2GP-PLYP-D3(BJ)": 6.95, "CCSD(T)": 7.07}, {"member": "Y(NH2)3", "ωB97M-V": 8.08, "PBE0-D3(BJ)": 7.8, "r²SCAN-D4": 7.63, "B2GP-PLYP-D3(BJ)": 8.05, "CCSD(T)": 8.16}], "agreement": {"margin": 0.05, "all methods": {"on_each_member's_sign": {"agree": 2, "disagree": 0}, "on_each_pair's_order": {"agree": 1, "disagree": 0}}, "PBE0-D3(BJ) against ωB97M-V": {"on_each_member's_sign": {"agree": 2, "disagree": 0}, "on_each_pair's_order": {"agree": 1, "disagree": 0}, "mean_difference": -0.225, "mean_absolute_difference_as_percent_of_the_mean_size": 3.0, "mean_absolute_difference_in_changes_between_members_as_percent_of_their_mean_size": 10.5}, "r²SCAN-D4 against ωB97M-V": {"on_each_member's_sign": {"agree": 2, "disagree": 0}, "on_each_pair's_order": {"agree": 1, "disagree": 0}, "mean_difference": -0.37, "mean_absolute_difference_as_percent_of_the_mean_size": 4.9, "mean_absolute_difference_in_changes_between_members_as_percent_of_their_mean_size": 15.2}, "B2GP-PLYP-D3(BJ) against ωB97M-V": {"on_each_member's_sign": {"agree": 2, "disagree": 0}, "on_each_pair's_order": {"agree": 1, "disagree": 0}, "mean_difference": -0.055, "mean_absolute_difference_as_percent_of_the_mean_size": 0.7, "mean_absolute_difference_in_changes_between_members_as_percent_of_their_mean_size": 4.8}, "CCSD(T) against ωB97M-V": {"on_each_member's_sign": {"agree": 2, "disagree": 0}, "on_each_pair's_order": {"agree": 1, "disagree": 0}, "mean_difference": 0.06, "mean_absolute_difference_as_percent_of_the_mean_size": 0.8, "mean_absolute_difference_in_changes_between_members_as_percent_of_their_mean_size": 3.8}}}, {"quantity": "the adiabatic electron affinity, in eV", "methods_and_checks": ["Single points in PySCF, in a triple-zeta basis with diffuse functions (quadruple zeta for CCSD(T)), on ωB97X-D3(BJ) structures, with a shared spin–orbit shift and, unless the value is vertical, zero-point energy. A member may never have been made. Each ion has the lowest form that any start reached. Other isomers weren't searched for, and may lie lower. The check that follows covers only the members that are marked as within it. On 36 measured adiabatic electron affinities of transition metals' compounds (mostly oxides and carbonyls, with only two halides), ωB97M-V is off by a mean of 0.20 eV (9.8%), which passes the limit of 12% that was set beforehand, as do its trends."], "members": [{"member": "YEt2(NH2)", "note": "YEt2(NH2) has 2 further Y–C contacts at a bonding distance (2.71 Å) and 2 further Y–H contacts at a bonding distance (2.39 Å). YEt2(NH2)⁻ has 2 stretched or broken Y–H bonds (3.41, 3.49 Å). So this value isn't comparable with an intact ion's.", "ωB97M-V": 0.28, "PBE0-D3(BJ)": 0.43, "r²SCAN-D4": 0.41, "B2GP-PLYP-D3(BJ)": 0.41, "CCSD(T)": 0.49}, {"member": "Y(NH2)3", "ωB97M-V": 0.12, "PBE0-D3(BJ)": 0.27, "r²SCAN-D4": 0.3, "B2GP-PLYP-D3(BJ)": 0.24, "CCSD(T)": 0.32}], "agreement": {"margin": 0.05, "all methods": {"on_each_member's_sign": {"agree": 2, "disagree": 0}, "on_each_pair's_order": {"agree": 1, "disagree": 0}}, "PBE0-D3(BJ) against ωB97M-V": {"on_each_member's_sign": {"agree": 2, "disagree": 0}, "on_each_pair's_order": {"agree": 1, "disagree": 0}, "mean_difference": 0.15, "mean_absolute_difference_as_percent_of_the_mean_size": 75.0, "mean_absolute_difference_in_changes_between_members_as_percent_of_their_mean_size": 0.0}, "r²SCAN-D4 against ωB97M-V": {"on_each_member's_sign": {"agree": 2, "disagree": 0}, "on_each_pair's_order": {"agree": 1, "disagree": 0}, "mean_difference": 0.155, "mean_absolute_difference_as_percent_of_the_mean_size": 77.5, "mean_absolute_difference_in_changes_between_members_as_percent_of_their_mean_size": 31.3}, "B2GP-PLYP-D3(BJ) against ωB97M-V": {"on_each_member's_sign": {"agree": 2, "disagree": 0}, "on_each_pair's_order": {"agree": 1, "disagree": 0}, "mean_difference": 0.125, "mean_absolute_difference_as_percent_of_the_mean_size": 62.5, "mean_absolute_difference_in_changes_between_members_as_percent_of_their_mean_size": 6.2}, "CCSD(T) against ωB97M-V": {"on_each_member's_sign": {"agree": 2, "disagree": 0}, "on_each_pair's_order": {"agree": 1, "disagree": 0}, "mean_difference": 0.205, "mean_absolute_difference_as_percent_of_the_mean_size": 102.5, "mean_absolute_difference_in_changes_between_members_as_percent_of_their_mean_size": 6.2}}}, {"quantity": "the peak of the total cross section for ionisation by electrons, in Å²", "methods_and_checks": ["The binary-encounter-Bethe (BEB) model, on PySCF's Hartree–Fock orbitals with its threshold moved to DFT's ionisation energy, or on G₀W₀'s levels from ωB97X-D3(BJ). Both have core potentials beyond Ne. On 1 measured peak cross section of a transition metal's compound, BEB on Hartree–Fock's levels is off by 0.30 Å² (2.0%), but that is too few to judge."], "members": [{"member": "YEt2(NH2)", "note": "YEt2(NH2) has 2 further Y–C contacts at a bonding distance (2.71 Å) and 2 further Y–H contacts at a bonding distance (2.39 Å).", "BEB on Hartree–Fock's levels": 18.9, "BEB on G₀W₀'s levels": 21.3}, {"member": "Y(NH2)3", "BEB on Hartree–Fock's levels": 12.6, "BEB on G₀W₀'s levels": 14.2}], "agreement": {"BEB on G₀W₀'s levels against BEB on Hartree–Fock's levels": {"on_each_member's_sign": {"agree": 2, "disagree": 0}, "on_each_pair's_order": {"agree": 1, "disagree": 0}, "mean_difference": 2.0, "mean_absolute_difference_as_percent_of_the_mean_size": 12.7, "mean_absolute_difference_in_changes_between_members_as_percent_of_their_mean_size": 12.7}}}, {"quantity": "the mean static electronic polarisability, in Å³", "methods_and_checks": ["ωB97M-V without its VV10 term, in PySCF, with all electrons in x2c-TZVPPall and diffuse functions. The polarisability is the electronic part alone, from the dipole in small static fields. The check that follows covers only the members that are marked as within it. On 16 measured polarisabilities (of hydrides, halides, three metallocenes and OsO4), ωB97M-V is off by a mean of 0.31 Å³ (3.6%), which passes the limit of 6% that was set beforehand, as do its trends."], "members": [{"member": "YEt2(NH2)", "note": "YEt2(NH2) has 2 further Y–C contacts at a bonding distance (2.71 Å) and 2 further Y–H contacts at a bonding distance (2.39 Å).", "ωB97M-V": 15.5}, {"member": "Y(NH2)3", "ωB97M-V": 10.6}]}]}